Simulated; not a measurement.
{"property": "hyperfine couplings of a paramagnetic defect, as ESR and ENDOR would see them", "host": "rutile SnO₂", "formula": "SnO2", "defect": "In on a site of Sn next to N on a site of O", "symbol": "In_Sn–N_O", "charge": 3, "spin_S": "1/2", "method": "Every coupling is calculated by DFT, and not measured, in the plane-wave PAW program VASP 6.6.1 (a patched build), with the tensors as in Szász, Hornos, Marsman and Gali (Phys. Rev. B 88, 075202). Each is under its method's name: the screened hybrid HSE06; DD-PBE0, an unscreened hybrid with a share of 1/ε∞ = 0.243 of exact exchange (with ε∞ from r²SCAN in our DFT code); the meta-GGA r²SCAN; or the GGA PBEsol. With less exact exchange a trapped carrier tends to spread further. The cell has 120 sites, on r²SCAN's lattice from our DFT code, with one mean-value k-point, a cutoff of 400 eV and the PAW files In_d, N, O and Sn_d_GW. The starting structure and the spin came from an earlier search over sites, shapes and spins, in r²SCAN and HSE06 in our DFT code. HSE06 relaxed it at that spin, aiming at forces under 0.05 eV/Å. Each method was then made self-consistent at that one structure and spin, from HSE06's orbitals. To show the one k-point's error, which is probably smaller in the hybrids, PBEsol was also run on a 2×2×2 Monkhorst–Pack mesh. The contact term includes VASP's perturbative term for the core's polarisation at N and O, which VASP finds with a GGA's potential in every method. It leaves out the frozen core's polarisation at In and Sn. The calculation is scalar-relativistic, with no spin–orbit coupling, and so has no g shift and no orbital term. It has no vibrations either. Nuclear spins, moments and abundances are from EasySpin's table, after Stone (IAEA INDC(NDS)-0658 and 0650).", "lab_check": "For nuclei other than transition-metal guests' own, the method passed its check against 73 measured couplings of 45 centres: HSE06's median error in a coupling's size was 7%, with 65 within 30%. DD-PBE0's was 7%, r²SCAN's 10% and PBEsol's 19%. HSE06's median error in 16 measured quadrupole couplings' sizes was 8%, and 58 of 71 centres had the point group of their source's model. Signs weren't checked, and many of the measured values were read from abstracts or from others' tables. Another 8 measured centres have no finished calculation.", "known_error": "In tests in HSE06 on a few centres, the largest coupling of the atom with the most spin changed by up to 7% in a cell twice as large (5 centres, in SiC, AlN, Si₃N₄ and HfO₂), by up to 3% with a higher cutoff and finer grids (9 centres), and by under 1% when relaxed further (10). In the first two of those tests, weaker couplings changed by up to 11% and 6%. All of those were at the Γ point. For five more centres in smaller cells of InGaZnO₄, In₂O₃ and ZnO, three of them at a mean-value point, the higher cutoff and finer grids changed none by over 4%. In narrower gaps the spin reaches further, and the errors are larger: for Se⁺ in Si, in PBEsol, 512 sites on a mesh changed the nearest Si's coupling by about 20%, and a weaker one by over a factor of two. Each PAW file was tested on a few small radicals or free ions, against all-electron X2C in PySCF in the same functional, with the coupling's operator by our own code. Each isotope below has VASP's error in a for the worst test with s-like spin, and for the worst with pure p or d spin, whose a comes from polarisation alone, where there was such a test. Those errors are percentages of the all-electron HSE06 value, and a positive one lies on the side away from zero. With p or d spin, much of r²SCAN's and PBEsol's difference from HSE06 in a is this error in the core's treatment, so b and the atoms' spins compare the functionals more fairly. The field gradients weren't tested in that way. Quadrupole couplings of B, Zn, Ga, Ge and In may be somewhat off. Searching 61 defects again, with three times the random moves, found a lower state at 7 of their 183 stable charges (4%).", "definitions": "Couplings are for H = S·A·I, with the state's whole spin S, and include the sign of the isotope's magnetic moment. The isotropic part a is the contact term. The axial part b is half of the dipolar principal value of largest size, so an axial tensor has a + 2b along its axis and a − b across it. At g = 2, 28.0 MHz splits a line by 1 mT. Vzz is the electric field gradient's principal value of largest size, and η is |Vxx − Vyy|/|Vzz|. In the methods other than HSE06, b and Vzz are from the principal values whose axes lie nearest to HSE06's. An atom's spin is the net spin, in electrons, of all the space that is nearer to it than to any other atom, so a vacancy's is shared among its neighbours. The parts by angular momentum are those within its PAW sphere, which misses much of a diffuse orbital and can take in some of a neighbour's. Places are in Å from the defect's middle. They and the axes are in the Cartesian frame of the primitive cell below. A small v is a vacancy.", "structure_in_HSE06": {"in_words": "One In lies between the sites, with 4 O at 1.97 to 2.23 Å and 1 N at 2.29 Å. One N lies between the sites, with 2 O at 1.34 to 1.36 Å and 1 In at 2.29 Å. A 3-fold site of O is empty, 2.90 Å from the In and 2.05 Å from the N. A 6-fold site of Sn is empty, 1.24 Å from the In and 1.06 Å from the N. The two empty sites are 2.07 Å apart. Those two atoms are 2.29 Å apart.", "atoms_as_element_x_y_z_spin": ["In -1.41 0.39 -0.33 0.02", "N 0.85 0.15 -0.59 0.60", "O 1.34 1.40 -0.51 0.20", "O 1.01 -0.42 -1.81 0.09", "O -1.62 -1.56 -0.33 0.00", "O -1.11 1.26 1.46 0.00", "O -1.19 1.27 -2.12 0.02", "O -3.33 1.54 -0.32 0.00", "Sn -0.33 0.32 3.02 0.00", "Sn 2.39 -2.38 1.25 0.00", "O 3.15 -1.30 -0.30 0.01", "O 3.04 -1.22 2.80 0.00", "O -1.56 -1.29 2.79 0.00", "O 1.28 1.56 2.82 0.00", "O 1.26 -3.03 -0.31 0.00", "O 1.26 -3.05 2.81 0.00"]}, "spin_on_all_atoms_by_element": {"HSE06": {"In": 0.02, "N": 0.6, "O": 0.36, "Sn": 0.02}, "DD-PBE0": {"In": 0.02, "N": 0.6, "O": 0.36, "Sn": 0.02}, "r²SCAN": {"In": 0.02, "N": 0.59, "O": 0.37, "Sn": 0.02}, "PBEsol": {"In": 0.02, "N": 0.53, "O": 0.41, "Sn": 0.03}, "PBEsol on the mesh": {"In": 0.02, "N": 0.53, "O": 0.41, "Sn": 0.03}}, "isotopes": {"¹⁴N": {"I": "1", "γ/2π_MHz/T": 3.078, "Q_barn": 0.02044, "natural_abundance_percent": 99.632, "tests_on_radicals": {"with s-like spin": {"all_electron_a_in_HSE06_MHz": 127, "VASP's_error_percent": {"HSE06": 2, "r²SCAN": 13, "PBEsol": 5}}, "with pure p spin": {"all_electron_a_in_HSE06_MHz": 26.2, "VASP's_error_percent": {"HSE06": 6, "r²SCAN": 67, "PBEsol": 22}}, "VASP's_error_in_b_in_HSE06_percent": 3}}, "¹¹⁵In": {"I": "9/2", "γ/2π_MHz/T": 9.386, "Q_barn": 0.77, "natural_abundance_percent": 95.71, "tests_on_radicals": {"with s-like spin": {"all_electron_a_in_HSE06_MHz": 3007, "VASP's_error_percent": {"HSE06": -3, "r²SCAN": 0, "PBEsol": 1}}, "with pure p spin": {"all_electron_a_in_HSE06_MHz": -489, "VASP's_error_percent": {"HSE06": -3, "r²SCAN": 2, "PBEsol": -2}}, "VASP's_error_in_b_in_HSE06_percent": 0}}, "¹¹⁹Sn": {"I": "1/2", "γ/2π_MHz/T": -15.966, "natural_abundance_percent": 8.59, "tests_on_radicals": {"with s-like spin": {"all_electron_a_in_HSE06_MHz": -4108, "VASP's_error_percent": {"HSE06": -2, "r²SCAN": -3, "PBEsol": 4}}, "with pure p spin": {"all_electron_a_in_HSE06_MHz": -1134, "VASP's_error_percent": {"HSE06": -9, "r²SCAN": -22, "PBEsol": 8}}, "VASP's_error_in_b_in_HSE06_percent": 0}}, "¹⁷O": {"I": "5/2", "γ/2π_MHz/T": -5.774, "Q_barn": -0.0256, "natural_abundance_percent": 0.038, "tests_on_radicals": {"with s-like spin": {"all_electron_a_in_HSE06_MHz": -275, "VASP's_error_percent": {"HSE06": 3, "r²SCAN": 15, "PBEsol": 6}}, "with pure p spin": {"all_electron_a_in_HSE06_MHz": -58.8, "VASP's_error_percent": {"HSE06": 5, "r²SCAN": 69, "PBEsol": 19}}, "VASP's_error_in_b_in_HSE06_percent": 2}}}, "about_the_shells": "No symmetry was imposed on the runs. The approximate point group has those of the crystal's operations that keep the nearby atoms within 0.07 Å (0.2 Å in a flexible network, if its bonds match), and the main spins and their couplings within 15%, in HSE06 or on a mesh if one was run. Spins and tensors are averaged over it, since the supercell and its k-point often have less symmetry than the defect. Where they split like nuclei by more than that, the group found is too low. A shell is the nuclei of one element that lie about as far from the defect's middle and whose principal values match within about 5% of the largest, by symmetry or by chance. Its values are their mean, and its place, neighbours and axis are those of one of them. Only the defect's own atoms, those with the most spin and the most strongly coupled are given, and none that lies nearly as close to the defect's image in the next cell. The values are for one frozen structure, whose spin can be gathered on fewer atoms than ESR finds. A real centre that hops or tunnels between like distortions shows their average, and one on another of the host's sites may differ.", "approximate_point_group": "C1", "shells": [{"nucleus": "¹⁴N", "count": 1, "role": "the defect's own and the one with the most spin in HSE06", "place_Å": "0.85 0.15 -0.59", "neighbours": "2 O at 1.34 to 1.36 Å and 1 In at 2.29 Å", "spin_on_each_atom": {"HSE06": 0.602, "DD-PBE0": 0.601, "r²SCAN": 0.586, "PBEsol": 0.53, "PBEsol on the mesh": 0.53}, "spin_in_its_sphere_in_HSE06": {"s": 0.021, "p": 0.438}, "isotropic_a_MHz": {"HSE06": 40.7, "DD-PBE0": 40.1, "r²SCAN": 55.1, "PBEsol": 24.8, "PBEsol on the mesh": 24.6}, "core's_part_of_a_in_HSE06_MHz": -36.5, "axial_b_MHz": {"HSE06": 37.3, "DD-PBE0": 37.3, "r²SCAN": 37.3, "PBEsol": 32.0, "PBEsol on the mesh": 32.0}, "principal_values_in_HSE06_MHz": [115, 4.26, 2.49], "axis_of_b_in_HSE06": "0.84 -0.42 0.35", "quadrupole_coupling_eQVzz/h_MHz": {"HSE06": 4.91, "DD-PBE0": 4.91, "r²SCAN": 4.93, "PBEsol": 4.77, "PBEsol on the mesh": 4.77}, "η_in_HSE06": 0.31}, {"nucleus": "¹¹⁵In", "count": 1, "role": "the defect's own", "place_Å": "-1.41 0.39 -0.33", "from_the_nearest_atom_with_the_most_spin_Å": 2.29, "neighbours": "4 O at 1.97 to 2.23 Å and 1 N at 2.29 Å", "spin_on_each_atom": {"HSE06": 0.019, "DD-PBE0": 0.019, "r²SCAN": 0.019, "PBEsol": 0.023, "PBEsol on the mesh": 0.023}, "spin_in_its_sphere_in_HSE06": {"s": 0.003, "p": 0.012, "d": 0.011}, "isotropic_a_MHz": {"HSE06": 54.0, "DD-PBE0": 54.6, "r²SCAN": 59.4, "PBEsol": 132, "PBEsol on the mesh": 133}, "axial_b_MHz": {"HSE06": 19.6, "DD-PBE0": 19.7, "r²SCAN": 18.6, "PBEsol": 20.0, "PBEsol on the mesh": 20.1}, "principal_values_in_HSE06_MHz": [93.3, 34.7, 34.0], "axis_of_b_in_HSE06": "0.99 -0.09 -0.10", "quadrupole_coupling_eQVzz/h_MHz": {"HSE06": 320, "DD-PBE0": 320, "r²SCAN": 305, "PBEsol": 293, "PBEsol on the mesh": 293}, "η_in_HSE06": 0.03}, {"nucleus": "¹¹⁹Sn", "count": 1, "place_Å": "-0.22 0.27 -3.56", "from_the_nearest_atom_with_the_most_spin_Å": 3.16, "neighbours": "6 O at 2.00 to 2.24 Å", "spin_on_each_atom": {"HSE06": 0.011, "DD-PBE0": 0.011, "r²SCAN": 0.012, "PBEsol": 0.015, "PBEsol on the mesh": 0.015}, "spin_in_its_sphere_in_HSE06": {"s": 0.005, "p": 0.007, "d": 0.005}, "isotropic_a_MHz": {"HSE06": -195, "DD-PBE0": -198, "r²SCAN": -264, "PBEsol": -374, "PBEsol on the mesh": -359}, "axial_b_MHz": {"HSE06": -16.8, "DD-PBE0": -16.9, "r²SCAN": -17.3, "PBEsol": -19.4, "PBEsol on the mesh": -19.7}, "principal_values_in_HSE06_MHz": [-228, -178, -177], "axis_of_b_in_HSE06": "0.52 -0.44 0.73"}, {"nucleus": "¹¹⁹Sn", "count": 1, "place_Å": "2.30 -2.25 -1.92", "from_the_nearest_atom_with_the_most_spin_Å": 3.1, "neighbours": "6 O at 2.02 to 2.24 Å", "spin_on_each_atom": {"HSE06": 0.008, "DD-PBE0": 0.008, "r²SCAN": 0.009, "PBEsol": 0.011, "PBEsol on the mesh": 0.011}, "spin_in_its_sphere_in_HSE06": {"s": 0.005, "p": 0.005, "d": 0.003}, "isotropic_a_MHz": {"HSE06": -191, "DD-PBE0": -194, "r²SCAN": -253, "PBEsol": -338, "PBEsol on the mesh": -351}, "axial_b_MHz": {"HSE06": -12.1, "DD-PBE0": -12.2, "r²SCAN": -12.5, "PBEsol": -13.9, "PBEsol on the mesh": -13.9}, "principal_values_in_HSE06_MHz": [-215, -179, -178], "axis_of_b_in_HSE06": "-0.56 0.83 0.08"}, {"nucleus": "¹⁷O", "count": 1, "place_Å": "1.34 1.40 -0.51", "from_the_nearest_atom_with_the_most_spin_Å": 1.34, "neighbours": "1 N at 1.34 Å and 2 Sn at 2.16 to 2.35 Å", "spin_on_each_atom": {"HSE06": 0.203, "DD-PBE0": 0.203, "r²SCAN": 0.204, "PBEsol": 0.214, "PBEsol on the mesh": 0.214}, "spin_in_its_sphere_in_HSE06": {"s": 0.004, "p": 0.16}, "isotropic_a_MHz": {"HSE06": -25.1, "DD-PBE0": -24.6, "r²SCAN": -34.9, "PBEsol": -11.5, "PBEsol on the mesh": -11.3}, "core's_part_of_a_in_HSE06_MHz": 29.6, "axial_b_MHz": {"HSE06": -36.8, "DD-PBE0": -36.8, "r²SCAN": -36.3, "PBEsol": -36.0, "PBEsol on the mesh": -36.1}, "principal_values_in_HSE06_MHz": [-98.7, 13.0, 10.5], "axis_of_b_in_HSE06": "0.88 -0.39 0.27", "quadrupole_coupling_eQVzz/h_MHz": {"HSE06": -11.3, "DD-PBE0": -11.3, "r²SCAN": -11.2, "PBEsol": -10.5, "PBEsol on the mesh": -10.5}, "η_in_HSE06": 0.3}, {"nucleus": "¹¹⁹Sn", "count": 1, "place_Å": "2.22 2.60 1.30", "from_the_nearest_atom_with_the_most_spin_Å": 3.38, "neighbours": "6 O at 2.02 to 2.35 Å", "spin_on_each_atom": {"HSE06": 0.002, "DD-PBE0": 0.002, "r²SCAN": 0.002, "PBEsol": 0.003, "PBEsol on the mesh": 0.003}, "spin_in_its_sphere_in_HSE06": {"s": 0.001, "p": 0.001, "d": 0.001}, "isotropic_a_MHz": {"HSE06": -36.2, "DD-PBE0": -36.8, "r²SCAN": -55.5, "PBEsol": -92.9, "PBEsol on the mesh": -85.5}, "axial_b_MHz": {"HSE06": -2.58, "DD-PBE0": -2.61, "r²SCAN": -2.62, "PBEsol": -3.5, "PBEsol on the mesh": -3.52}, "principal_values_in_HSE06_MHz": [-41.4, -33.8, -33.4], "axis_of_b_in_HSE06": "0.19 0.71 0.68"}, {"nucleus": "¹⁷O", "count": 1, "place_Å": "1.01 -0.42 -1.81", "from_the_nearest_atom_with_the_most_spin_Å": 1.36, "neighbours": "1 N at 1.36 Å and 2 Sn at 2.24 Å", "spin_on_each_atom": {"HSE06": 0.088, "DD-PBE0": 0.088, "r²SCAN": 0.089, "PBEsol": 0.093, "PBEsol on the mesh": 0.093}, "spin_in_its_sphere_in_HSE06": {"s": 0.001, "p": 0.057}, "isotropic_a_MHz": {"HSE06": -8.31, "DD-PBE0": -8.12, "r²SCAN": -15.6, "PBEsol": -3.12, "PBEsol on the mesh": -2.9}, "core's_part_of_a_in_HSE06_MHz": 10.9, "axial_b_MHz": {"HSE06": -16.3, "DD-PBE0": -16.3, "r²SCAN": -16.1, "PBEsol": -15.3, "PBEsol on the mesh": -15.3}, "principal_values_in_HSE06_MHz": [-41.0, 9.16, 6.89], "axis_of_b_in_HSE06": "0.91 -0.31 0.25", "quadrupole_coupling_eQVzz/h_MHz": {"HSE06": -12.4, "DD-PBE0": -12.4, "r²SCAN": -12.2, "PBEsol": -11.5, "PBEsol on the mesh": -11.5}, "η_in_HSE06": 0.8}, {"nucleus": "¹¹⁹Sn", "count": 1, "place_Å": "2.24 2.62 -2.04", "from_the_nearest_atom_with_the_most_spin_Å": 3.18, "neighbours": "6 O at 2.01 to 2.16 Å", "spin_on_each_atom": {"HSE06": 0.0, "DD-PBE0": 0.001, "r²SCAN": 0.0, "PBEsol": 0.001, "PBEsol on the mesh": 0.001}, "spin_in_its_sphere_in_HSE06": {"s": -0.001, "p": -0.001, "f": 0.001}, "isotropic_a_MHz": {"HSE06": 22.6, "DD-PBE0": 22.1, "r²SCAN": 38.5, "PBEsol": 25.5, "PBEsol on the mesh": 26.0}, "axial_b_MHz": {"HSE06": -1.31, "DD-PBE0": -1.31, "r²SCAN": -1.54, "PBEsol": -1.88, "PBEsol on the mesh": -1.86}, "principal_values_in_HSE06_MHz": [25.2, 22.7, 20.0]}], "agreement_between_methods": {"about": "Each is against HSE06. The overlap is 1 − Σ|s − s′|/Σ(|s| + |s′|) over all atoms, and is 1 where their spins are the same. The counts and the mean are over the shells above that have a principal value of 5 MHz or more in HSE06, and the mean is of the changes' sizes, in the principal value whose axis lies nearest to that of HSE06's largest. DD-PBE0 has nearly HSE06's share of exact exchange in this host, so their agreement is little test.", "DD-PBE0": {"overlap_of_the_atoms'_spins": 1.0, "shells_with_the_same_sign_of_a": "8 of 8", "same_strongest_shell": true, "mean_change_in_the_largest_principal_value_percent": 1}, "r²SCAN": {"overlap_of_the_atoms'_spins": 0.98, "shells_with_the_same_sign_of_a": "8 of 8", "same_strongest_shell": true, "mean_change_in_the_largest_principal_value_percent": 27}, "PBEsol": {"overlap_of_the_atoms'_spins": 0.93, "shells_with_the_same_sign_of_a": "8 of 8", "same_strongest_shell": true, "mean_change_in_the_largest_principal_value_percent": 56}}, "host_crystal": {"space_group": "P4_2/mnm", "primitive_cell_Å": ["0.0000 0.0000 3.2007", "4.7596 0.0000 0.0000", "0.0000 4.7596 0.0000"], "supercell_matrix": [[-2, 2, -1], [2, -1, -2], [-2, -2, 1]], "nearest_image_Å": 12.4}, "run_times": ["a rough start in PBEsol or PBEsol+U, an HSE06 relaxation, and the couplings in HSE06 and then in the three other methods, and in PBEsol on a mesh, in VASP (120 atoms): 18,146 s on 16 vCPUs (AMD EPYC)."]}